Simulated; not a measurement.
{"material": "Ga(010) on S-ended Ti₂SC(0001) (211 MAX structure)", "family": "metal films on conducting carbides and nitrides", "design": {"metal": "Ga(010)", "substrate": "Ti2SC(0001):S"}, "interface": "Ga(010) on S-ended Ti₂SC(0001) (211 MAX structure)", "metal_structure": "α-gallium", "model": "A clean film on a clean face, at 0 K. It is strained to a common cell with at least six of its atoms to a layer, and never to a smaller one or a multiple of that, even where the two lattices match, so it usually meets the face at many different sites. The work of adhesion is the work to part them, or twice the metal's surface energy if that is less. The contact angle follows from it by the Young–Dupré equation.", "method": "r²SCAN+rVV10 with PAW at 450 eV, in the DFT code. The learned potential PET-MAD searched for the face's reconstruction and the film's placing, and DFT relaxed the lowest that it found, with the ceramic's lower half held and the film's outer layers rigid. There is no dipole correction. Each material's crystal and surface energy, and an insulator's band edges, were calculated once beforehand, and aren't among this design's timed runs.", "check_against_measurements": {"summary": "The work of adhesion was compared with published wetting, mostly read at second hand (Samsonov 1980, Xiao 1996, Nicholas 1998, Frage 2002, and others). Nearly all is of liquid drops, whose works were divided by 0.78, the median ratio of the liquids' measured tensions to the calculated surface energies. Only six pairs on these crystals were scored, too few for a verdict. Changes between Ag, Cu, Co and Ni on TiN were 0.89 J/m² off, against 1.68 for predicting none. The one change of substrate was 2.7 J/m² off, against a single doubtful angle for Co on ZrN, so the least change is supported only for a change of metal. On TiN and TiC, Ag, Cu, Co and Sn came out 0.5 to 1.2 J/m² too high. Pairs that reacted in the laboratory or were disputed were left out, though some are allowed here, such as Co on TiC. The angle was not scored, and the height is unchecked. Those six are all on the rock salt structure. Two that were found later, Cu on Mo₂C and Ag on Ti₂SnC, were missed by 0.1 and 0.2 J/m². The second was calculated to wet fully, so its value is just twice silver's surface energy. The other structures are unchecked, as are films of Sb, Bi and compounds.", "properties": {"work of adhesion": {"bar": "missed, with an error in a change of 1.30 J/m² where at most 0.45 was allowed, on 4 independent changes where 8 were needed", "least_change_taken_as_resolved": "1.5 J/m²"}}}, "warnings": ["This face's ending names its highest atoms, or an ionic crystal's highest cation, which needn't make up its whole outer plane."], "caution": "Some of these results are doubtful; see the notes after them.", "work_of_adhesion_J_per_m2": 1.53, "work_to_part_J_per_m2": 1.53, "work_to_part_before_sides_relax_J_per_m2": 1.82, "work_to_part_by_PET_MAD_J_per_m2": 0.92, "given_back_as_sides_relax_J_per_m2": {"film": 0.16, "ceramic": 0.13}, "contact_angle_degrees": 81, "metal_surface_energy_J_per_m2": 1.32, "ceramic_surface_energy_mean_of_both_faces_J_per_m2": 2.76, "first_layer_above_highest_ceramic_atom_angstrom": 2.16, "first_layer_to_nearest_ceramic_atom": {"Ga–S": {"least_angstrom": 2.35, "mean_angstrom": 2.41, "film_atoms": 8, "film_atoms_near_the_least": 8, "near_means_within_angstrom": 0.35}, "Ga–Ti": {"least_angstrom": 3.69, "mean_angstrom": 3.98, "film_atoms": 8, "film_atoms_near_the_least": 5, "near_means_within_angstrom": 0.35}, "Ga–C": {"least_angstrom": 4.79, "mean_angstrom": 5.09, "film_atoms": 8, "film_atoms_near_the_least": 4, "near_means_within_angstrom": 0.35}}, "in_the_top_angstrom_of_a_cell_of_the_bare_face": "1 S", "area_angstrom2": 79.6, "film_principal_strains": [0.0673, -0.0694], "angle_as_laid_between_film_shortest_in_plane_bond_and_face_shortest_repeat_degrees": 7.3, "k_mesh": [3, 3, 1], "crystals": ["Ti₂SC is indexed in P63/mmc, with a = 3.195 Å, c = 11.201 Å, as DFT relaxed it. It started from the Crystallography Open Database's entry 9008971, which PET-MAD relaxed first.", "Ga is indexed in Cmce, with a = 4.461 Å, b = 7.564 Å, c = 4.491 Å, as DFT relaxed it."], "structure_relaxed_by_PET_MAD": {"cell_angstrom": [[-4.793, -8.302, 0.0], [9.586, 0.0, 0.0], [0.0, 0.0, 31.712]], "elements": ["S", "S", "S", "S", "S", "S", "S", "S", "S", "Ti", "Ti", "Ti", "Ti", "Ti", "Ti", "Ti", "Ti", "Ti", "C", "C", "C", "C", "C", "C", "C", "C", "C", "Ti", "Ti", "Ti", "Ti", "Ti", "Ti", "Ti", "Ti", "Ti", "S", "S", "S", "S", "S", "S", "S", "S", "S", "Ti", "Ti", "Ti", "Ti", "Ti", "Ti", "Ti", "Ti", "Ti", "C", "C", "C", "C", "C", "C", "C", "C", "C", "Ti", "Ti", "Ti", "Ti", "Ti", "Ti", "Ti", "Ti", "Ti", "Ga", "Ga", "Ga", "Ga", "Ga", "Ga", "Ga", "Ga", "Ga", "Ga", "Ga", "Ga", "Ga", "Ga", "Ga", "Ga", "Ga", "Ga", "Ga", "Ga", "Ga", "Ga", "Ga", "Ga", "Ga", "Ga", "Ga", "Ga", "Ga", "Ga", "Ga", "Ga", "Ga", "Ga", "Ga", "Ga", "Ga", "Ga", "Ga", "Ga", "Ga", "Ga", "Ga", "Ga", "Ga", "Ga", "Ga", "Ga"], "positions_angstrom": [[7.994, -0.893, 14.937], [1.562, -0.926, 14.913], [4.804, -0.952, 14.96], [6.44, -3.668, 14.913], [-0.01, -3.717, 14.938], [3.18, -3.67, 14.96], [4.807, -6.413, 14.957], [-1.597, -6.503, 14.967], [1.581, -6.46, 14.988], [6.408, -1.821, 13.363], [-0.011, -1.842, 13.353], [3.196, -1.853, 13.377], [4.795, -4.607, 13.371], [-1.581, -4.62, 13.366], [1.598, -4.599, 13.361], [3.208, -7.375, 13.352], [-3.2, -7.365, 13.368], [0.003, -7.393, 13.391], [9.585, 0.002, 12.172], [3.196, -0.002, 12.182], [6.399, 0.01, 12.175], [7.994, -2.773, 12.165], [1.597, -2.765, 12.175], [4.798, -2.761, 12.18], [6.393, -5.53, 12.177], [0.006, -5.543, 12.174], [3.202, -5.527, 12.179], [7.99, -0.92, 11.059], [1.602, -0.918, 11.067], [4.793, -0.918, 11.072], [6.391, -3.686, 11.067], [0.002, -3.692, 11.062], [3.2, -3.686, 11.068], [4.795, -6.45, 11.065], [-1.594, -6.46, 11.071], [1.6, -6.452, 11.07], [6.391, -1.845, 9.363], [0.0, -1.845, 9.363], [3.196, -1.845, 9.363], [4.793, -4.612, 9.363], [-1.598, -4.612, 9.363], [1.598, -4.612, 9.363], [3.196, -7.38, 9.363], [-3.195, -7.38, 9.363], [0.0, -7.38, 9.363], [7.989, -0.922, 7.686], [1.598, -0.922, 7.686], [4.793, -0.922, 7.686], [6.391, -3.69, 7.686], [0.0, -3.69, 7.686], [3.196, -3.69, 7.686], [4.793, -6.457, 7.686], [-1.598, -6.457, 7.686], [1.598, -6.457, 7.686], [4.793, -8.302, 6.503], [-1.598, -8.302, 6.503], [1.598, -8.302, 6.503], [7.989, -2.767, 6.503], [1.598, -2.767, 6.503], [4.793, -2.767, 6.503], [6.391, -5.534, 6.503], [0.0, -5.534, 6.503], [3.195, -5.534, 6.503], [6.39, -1.844, 5.5], [-0.0, -1.844, 5.5], [3.195, -1.844, 5.5], [4.793, -4.612, 5.5], [-1.598, -4.612, 5.5], [1.597, -4.612, 5.5], [3.195, -7.379, 5.5], [-3.196, -7.379, 5.5], [-0.0, -7.379, 5.5], [-2.159, -7.262, 17.212], [2.496, -7.653, 16.965], [-2.252, -11.688, 17.234], [2.15, -11.71, 17.193], [-3.734, -9.477, 17.184], [0.654, -9.504, 17.235], [-4.153, -13.507, 16.932], [0.593, -13.923, 17.199], [0.215, -7.29, 18.575], [4.76, -7.639, 18.64], [-0.055, -11.736, 18.646], [-4.707, -11.513, 18.606], [-1.539, -9.46, 18.642], [3.127, -9.664, 18.597], [-1.806, -13.898, 18.562], [-6.334, -13.544, 18.651], [-2.39, -9.538, 21.005], [2.403, -9.538, 21.005], [-2.39, -13.689, 21.005], [-7.184, -13.689, 21.005], [-3.972, -7.462, 21.005], [0.821, -7.462, 21.005], [-3.972, -11.613, 21.005], [0.821, -11.613, 21.005], [0.006, -9.538, 22.43], [-4.787, -9.538, 22.43], [0.006, -13.689, 22.43], [-4.787, -13.689, 22.43], [-1.576, -7.462, 22.43], [3.218, -7.462, 22.43], [-1.576, -11.613, 22.43], [-6.369, -11.613, 22.43], [-2.39, -7.462, 24.787], [2.403, -7.462, 24.787], [-2.39, -11.613, 24.787], [2.403, -11.613, 24.787], [-3.972, -9.538, 24.787], [0.821, -9.538, 24.787], [-3.972, -13.689, 24.787], [0.821, -13.689, 24.787], [0.006, -7.462, 26.212], [4.799, -7.462, 26.212], [0.006, -11.613, 26.212], [-4.787, -11.613, 26.212], [-1.576, -9.538, 26.212], [3.218, -9.538, 26.212], [-1.576, -13.689, 26.212], [-6.369, -13.689, 26.212]]}, "structure_relaxed_by_DFT": {"cell_angstrom": [[-4.793, -8.302, 0.0], [9.586, 0.0, 0.0], [0.0, 0.0, 31.712]], "elements": ["S", "S", "S", "S", "S", "S", "S", "S", "S", "Ti", "Ti", "Ti", "Ti", "Ti", "Ti", "Ti", "Ti", "Ti", "C", "C", "C", "C", "C", "C", "C", "C", "C", "Ti", "Ti", "Ti", "Ti", "Ti", "Ti", "Ti", "Ti", "Ti", "S", "S", "S", "S", "S", "S", "S", "S", "S", "Ti", "Ti", "Ti", "Ti", "Ti", "Ti", "Ti", "Ti", "Ti", "C", "C", "C", "C", "C", "C", "C", "C", "C", "Ti", "Ti", "Ti", "Ti", "Ti", "Ti", "Ti", "Ti", "Ti", "Ga", "Ga", "Ga", "Ga", "Ga", "Ga", "Ga", "Ga", "Ga", "Ga", "Ga", "Ga", "Ga", "Ga", "Ga", "Ga", "Ga", "Ga", "Ga", "Ga", "Ga", "Ga", "Ga", "Ga", "Ga", "Ga", "Ga", "Ga", "Ga", "Ga", "Ga", "Ga", "Ga", "Ga", "Ga", "Ga", "Ga", "Ga", "Ga", "Ga", "Ga", "Ga", "Ga", "Ga", "Ga", "Ga", "Ga", "Ga"], "positions_angstrom": [[7.994, -0.899, 14.904], [1.563, -0.928, 14.88], [4.801, -0.943, 14.919], [6.43, -3.669, 14.88], [-0.008, -3.717, 14.908], [3.175, -3.667, 14.919], [4.805, -6.416, 14.924], [-1.604, -6.5, 14.935], [1.576, -6.46, 14.946], [6.411, -1.821, 13.335], [-0.02, -1.849, 13.332], [3.196, -1.852, 13.345], [4.787, -4.614, 13.34], [-1.578, -4.619, 13.343], [1.588, -4.594, 13.325], [3.212, -7.388, 13.322], [-3.2, -7.366, 13.34], [-0.007, -7.394, 13.352], [9.58, 0.001, 12.168], [3.193, -0.002, 12.176], [6.396, 0.009, 12.167], [7.99, -2.774, 12.163], [1.593, -2.768, 12.164], [4.793, -2.763, 12.173], [6.389, -5.53, 12.17], [0.002, -5.544, 12.171], [3.199, -5.529, 12.174], [7.988, -0.924, 11.056], [1.595, -0.919, 11.07], [4.794, -0.921, 11.072], [6.391, -3.687, 11.072], [-0.002, -3.695, 11.06], [3.196, -3.691, 11.067], [4.792, -6.454, 11.063], [-1.597, -6.461, 11.073], [1.601, -6.454, 11.07], [6.391, -1.845, 9.363], [0.0, -1.845, 9.363], [3.196, -1.845, 9.363], [4.793, -4.612, 9.363], [-1.598, -4.612, 9.363], [1.598, -4.612, 9.363], [3.196, -7.38, 9.363], [-3.195, -7.38, 9.363], [0.0, -7.38, 9.363], [7.989, -0.922, 7.686], [1.598, -0.922, 7.686], [4.793, -0.922, 7.686], [6.391, -3.69, 7.686], [0.0, -3.69, 7.686], [3.196, -3.69, 7.686], [4.793, -6.457, 7.686], [-1.598, -6.457, 7.686], [1.598, -6.457, 7.686], [4.793, -8.302, 6.503], [-1.598, -8.302, 6.503], [1.598, -8.302, 6.503], [7.989, -2.767, 6.503], [1.598, -2.767, 6.503], [4.793, -2.767, 6.503], [6.391, -5.534, 6.503], [0.0, -5.534, 6.503], [3.195, -5.534, 6.503], [6.39, -1.844, 5.5], [-0.0, -1.844, 5.5], [3.195, -1.844, 5.5], [4.793, -4.612, 5.5], [-1.598, -4.612, 5.5], [1.597, -4.612, 5.5], [3.195, -7.379, 5.5], [-3.196, -7.379, 5.5], [-0.0, -7.379, 5.5], [-2.18, -7.281, 17.177], [2.458, -7.625, 16.928], [-2.278, -11.674, 17.191], [2.097, -11.701, 17.166], [-3.702, -9.479, 17.165], [0.659, -9.501, 17.195], [-4.143, -13.534, 16.906], [0.601, -13.905, 17.157], [0.199, -7.278, 18.531], [4.774, -7.616, 18.589], [-0.102, -11.75, 18.614], [-4.724, -11.534, 18.548], [-1.505, -9.45, 18.613], [3.147, -9.654, 18.52], [-1.822, -13.893, 18.51], [-6.378, -13.544, 18.598], [-2.392, -9.544, 20.969], [2.401, -9.544, 20.969], [-2.392, -13.695, 20.969], [-7.186, -13.695, 20.969], [-3.974, -7.469, 20.969], [0.819, -7.469, 20.969], [-3.974, -11.62, 20.969], [0.819, -11.62, 20.969], [0.004, -9.544, 22.394], [-4.789, -9.544, 22.394], [0.004, -13.695, 22.394], [-4.789, -13.695, 22.394], [-1.577, -7.469, 22.394], [3.216, -7.469, 22.394], [-1.577, -11.62, 22.394], [-6.37, -11.62, 22.394], [-2.392, -7.469, 24.751], [2.401, -7.469, 24.751], [-2.392, -11.62, 24.751], [2.401, -11.62, 24.751], [-3.974, -9.544, 24.751], [0.819, -9.544, 24.751], [-3.974, -13.695, 24.751], [0.819, -13.695, 24.751], [0.004, -7.469, 26.176], [4.797, -7.469, 26.176], [0.004, -11.62, 26.176], [-4.789, -11.62, 26.176], [-1.577, -9.544, 26.176], [3.216, -9.544, 26.176], [-1.577, -13.695, 26.176], [-6.37, -13.695, 26.176]]}, "notes_on_the_results": {"warnings": ["Ga(010) is a costly face of α-Ga (1.32 J/m², against 0.75 for (100) by the same method), so it overstates how strongly gallium can hold."]}, "run_times": ["search of a film's placings with PET-MAD (120 atoms): 72 s on 16 vCPUs (AMD EPYC).", "r²SCAN+rVV10 relaxation of a slab, 5 runs (48 to 120 atoms): 31 to 279 s each on 16 vCPUs (AMD EPYC)."]}